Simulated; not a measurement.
{"formula": "CuGaTe2", "space_group": "I-42d", "property": "each d shell's own U and V, and the gap and moments with them", "method": {"name": "linear response for U and V, starting from the crystal as relaxed in r²SCAN+rVV10", "program": "dft", "settings": {"element": "Cu"}, "run_in": "PBEsol+U+V", "as_run": ["Linear response in the DFT code, in PBEsol, gives this crystal no U. Cu has a full d shell, with every orbital at least 97% filled, and a full shell barely responds to a shift of its levels, so that a U from it would mean nothing."], "in_general": "U, the repulsion within a d shell, and V, that with the ligands' p shells, come from their occupations' response to shifted levels, self-consistently in PBEsol, on the ground state's structure and magnetic order. A U belongs to its functional and orbitals, here the 2+ ions'. Gaps missed measured ones by 0.7 eV on average. A 3d oxide's valence top can be falsely O p, as in LiCoO₂. The DFT code calculates the states, their responses and each U and V. Our own scripts take means, gaps and orbitals' shares from its outputs, and the middle of any V that it gives only as a range."}, "values": {"mean_U_by_linear_response_in_eV": null, "mean_V_to_the_ligands_by_linear_response_in_eV": null, "band_gap_by_PBEsol+U+V_in_eV": null, "largest_moment_of_an_atom_by_PBEsol+U+V_in_μB": null, "d_share_of_the_valence-band_top_by_PBEsol+U+V_in_%": null}, "structure": {"cell": {"a": 6.002, "c": 11.954}, "sites": [["Cu", "4a", 0, 0, 0], ["Ga", "4b", 0, 0, 0.5], ["Te", "8d", 0.2382, 0.25, 0.125]], "relaxed_in": "r²SCAN+rVV10", "starting_structure": "a calculated one from the Materials Project"}, "notes_on_the_results": {"notes": ["Linear response in the DFT code, in PBEsol, gives this crystal no U. Cu has a full d shell, with every orbital at least 97% filled, and a full shell barely responds to a shift of its levels, so that a U from it would mean nothing."]}, "run_times": {"this_calculation": ["PBEsol+U+V ground state (8 atoms, 2×2×2 k-mesh): 4 s on 16 vCPUs (AMD EPYC)."]}}